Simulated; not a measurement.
{"formula": "PbC4O4", "space_group": "I4_1/amd", "property": "effective masses", "method": {"name": "r²SCAN without spin–orbit coupling or phonons, as the bare bands' conductivity masses, averaged over each edge's carriers at 300 K", "program": "The DFT code and BoltzTraP2 26.3.1", "known_error": "In our tests against HSE06 with spin–orbit coupling, r²SCAN's mean masses were 8% off for the electrons of 12 semiconductors and 13% off for the holes of nine, which were mostly too light."}, "notes": ["A carrier's mass is the harmonic mean over directions.", "The distance to the next band is the least at one k-point, among the states within 0.1 eV of the edge.", "Spin–orbit coupling on its heavy atoms can change the masses markedly.", "Coordinates of k are in the reciprocal axes of the conventional cell.", "The remaining notes are on the crystal's structure and ground state.", "The gap in r²SCAN is typically 20 to 30% too narrow, by our tests."], "structure": {"origin_choice": 2, "cell": {"a": 7.362, "c": 10.344}, "sites": [["Pb", "4a", 0, 0.75, 0.125], ["C", "8e", 0, 0.25, 0.1769], ["C", "8e", 0, 0.25, 0.3166], ["O", "16h", 0, 0.0998, 0.1189]], "relaxed_in": "r²SCAN", "starting_structure": "a calculated one from the Materials Project"}, "values": {"electron_mass_mₑ": 1.3, "electron_masses_by_direction_mₑ": {"in the ab plane": 2.3, "along c": 0.71}, "electron_density_of_states_mass_mₑ": 2.7, "effective_density_of_conduction_states_at_300_K_per_cm3": 1.1e+20, "conduction_bottom_at": "zone-boundary point k = (0, 0, 1)", "distance_to_the_next_conduction_band_eV": 0.0, "hole_mass_mₑ": 1.2, "hole_masses_by_direction_mₑ": {"in the ab plane": 0.98, "along c": 2.5}, "hole_density_of_states_mass_mₑ": 2.9, "effective_density_of_valence_states_at_300_K_per_cm3": 1.3e+20, "valence_top_at": "near k = (0.41, 0.41, 0.02)", "distance_to_the_next_valence_band_eV": 0.0}, "ground_state": {"method": "r²SCAN", "program": "dft", "energy_above_hull_meV_per_atom": 366, "magnetic_order": "none"}, "notes_on_the_results": {"notes": ["Two bands meet at the conduction bottom, to within 5 meV."]}, "run_times": {"this_property": ["r²SCAN single point with band energies, 2 runs (18 atoms, 3×3×3 k-mesh): 6 s (bands at 1 k-point) and 11 s (bands at 27 k-points) on 4 vCPUs (AMD EPYC).", "r²SCAN single point with band energies, 5 runs (18 atoms, 3×3×3 k-mesh): from 9 s (bands at 79 k-points) to 14 s (bands at 320 k-points) on 16 vCPUs (AMD EPYC), summing to 61 s.", "BoltzTraP2, band interpolation and Boltzmann transport (18 atoms, 4 bands, 460 irreducible k-points): 12 s on 4 vCPUs (AMD EPYC).", "Together these used 18 vCPU-minutes."]}}